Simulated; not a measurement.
{"formula": "Ba5LaIn6", "space_group": "Immm", "property": "relaxed structure and formation energy", "method": {"name": "r²SCAN", "program": "dft", "known_error": "On alloys and other crystals with few anions or none in our tests, it missed measured formation enthalpies by 0.05 eV per atom and volumes by 1.5% on average. Its competing phases and elements may have used any of our builds. Put on one zero, their energies agreed within 0.13 meV per atom in nine of ten, but about one magnetic run in fifty ended in another state."}, "notes": ["A learned potential took the relaxation's first steps, and DFT finished it. No distortion of lower symmetry was looked for, except any that an order of spins or orbitals brings, so the crystal may be unstable against one.", "The hull is built from a list of measured and predicted phases of these elements, in the same method. Most of those were relaxed by a learned potential and then loosely by DFT, which in a few left the potential's cell as it was.", "The states at the Fermi level are averaged over about 0.1 eV.", "A label such as Ba1 counts that element's sites, in the structure's order.", "The formation energy is relative to bcc Ba, double hcp La and tetragonal In.", "Our list of phases has no other structure of this formula, so none was compared."], "values": {"formation_energy_eV_per_atom": -0.55, "energy_above_hull_meV_per_atom": 43, "cohesive_energy_eV_per_atom": 2.93, "band_gap_eV": 0.0, "states_at_fermi_level_per_eV_per_atom": 0.62, "unenhanced_sommerfeld_coefficient_mJ_per_K2_per_mol_of_atoms": 1.46, "density_g_per_cm3": 5.63, "volume_Å3_per_atom": 37.19, "magnetic_order": "none", "dimensions_of_bonding": 3, "is_polar": false, "nearest_neighbours_Å": {"In–In": 3.26, "La–In": 3.32, "Ba–In": 3.52}, "neighbours": {"Ba1": "8 In (4 at 3.69 and 4 at 3.88 Å), 2 La at 4.07 Å and 4 Ba at 4.13 Å", "Ba2": "8 In (4 at 3.52, 2 at 3.67 and 2 at 3.78 Å) and 4 Ba (2 at 4.12 and 2 at 4.14 Å)", "Ba3": "8 In (2 at 3.73, 2 at 3.82 and 4 at 3.83 Å) and 6 Ba (2 at 4.12, 2 at 4.13 and 2 at 4.14 Å)", "La": "8 In (4 at 3.32 and 4 at 3.43 Å) and 2 Ba at 4.07 Å", "In1": "1 In at 3.26 Å, 2 La at 3.43 Å and 6 Ba (2 at 3.73, 2 at 3.78 and 2 at 3.88 Å)", "In2": "1 La at 3.32 Å, 1 In at 3.43 Å and 7 Ba at 3.52 to 3.83 Å"}, "lowest_mixture_of_other_formulas": [{"formula": "BaIn", "space_group": "Cmcm", "share_of_atoms": 0.833, "formation_energy_eV_per_atom": -0.579, "structure_is_from": "the Materials Project"}, {"formula": "LaIn", "space_group": "I4/mmm", "share_of_atoms": 0.167, "formation_energy_eV_per_atom": -0.66, "structure_is_from": "our own calculations"}], "energy_above_that_mixture_meV_per_atom": 43}, "structure": {"cell": {"a": 6.038, "b": 8.145, "c": 18.151}, "sites": [["Ba", "2a", 0, 0, 0], ["Ba", "4i", 0, 0, 0.3119], ["Ba", "4j", 0.5, 0, 0.1555], ["La", "2d", 0.5, 0, 0.5], ["In", "4h", 0, 0.2004, 0.5], ["In", "8l", 0, 0.2891, 0.1565]], "relaxed_in": "r²SCAN", "before_relaxation": {"source": "a calculated one from the Alexandria database", "space_group": "Immm", "cell": {"a": 6.026, "b": 8.237, "c": 18.146}, "sites": [["Ba", "2a", 0, 0, 0], ["Ba", "4i", 0, 0, 0.3137], ["Ba", "4j", 0.5, 0, 0.1574], ["La", "2d", 0.5, 0, 0.5], ["In", "4h", 0, 0.2034, 0.5], ["In", "8l", 0, 0.2841, 0.1561]]}}, "notes_on_the_results": {"notes": ["The relaxed crystal is itself among the listed phases, one from Alexandria.", "No moments survive from a start with parallel spins."]}, "run_times": {"relaxation_and_ground_state": ["The learned potential PET-MAD, first guess at the structure, which DFT may not use (12 atoms): 15 s on 4 vCPUs (AMD EPYC).", "r²SCAN single point, 3 runs (12 atoms): from 17 s (72 k-points, light settings) to 36 s (72 k-points, spin-polarised, light settings) on 4 vCPUs (AMD EPYC), summing to 83 s.", "r²SCAN relaxation, 2 runs (12 atoms): 15 s (96 k-points, 6 steps) and 23 s (192 k-points, 3 steps) on 16 vCPUs.", "r²SCAN single point with band energies (12 atoms, 120 k-points, bands at 108 k-points): 18 s on 16 vCPUs (AMD EPYC).", "Together these used 21 vCPU-minutes."]}}